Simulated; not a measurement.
{"step": "WH2Cp2* → WH2(Cp)* + (Cp)*", "abbreviations": {"Cp": "cyclopentadienyl, C5H5"}, "face": "W(110)", "about": "Part of a network of reactions for the thermal atomic layer deposition of W on itself. The slab was cut from the crystal at rev-vdW-DF2's lattice (a = 3.172 Å), and is 6.7 Å thick, with its lowest 50% of atoms held. In rev-vdW-DF2's tests of this slab with Cl, CO and an adatom, a finer k-mesh than the energies' moved an energy of adsorption by up to 0.04 eV (2.1%), a wider cell (where the site was the same) by 0.010 eV (0.5%), and more held layers by 0.02 eV (0.8%), where the percentages are of those energies' mean size.", "method": "Plane-wave PAW DFT in our DFT code. rev-vdW-DF2 made the structures and vibrations, from starts that learned potentials proposed, and r²SCAN+rVV10, optB88-vdW and RPBE are single points on those structures. optB88-vdW is close kin to rev-vdW-DF2, so their agreement shows little, and RPBE has no dispersion, so it binds large fragments too weakly. A star marks what is adsorbed. Each fragment is alone in its cell on a clean face, where a film that grows is crowded and rough. Energies are electronic, with no zero-point energy unless they say so. The slab is W100, with its lowest 50 atoms held, in a cell of 1.78 nm² by 25 Å, with a dipole correction. Its k-mesh is 2×2 shifted for structures and 3×3 shifted for energies, which are extrapolated from a Gaussian smearing of 0.2 eV. Each energy had a search for lower electronic states. rev-vdW-DF2's also tested for a magnet, and the other methods have spin only where it found one. Wavenumbers are with the slab held still, so by the reduced mass the stretch of a bond to one of its atoms is too low, by up to about half where that atom is much the lighter. Reactants and products are each at their lowest found, and apart, from runs that aren't among those timed here. For a metal complex that any cycle doses, a whole silane, H2, O2, O3 and N2O, that is only among the forms in which it lands from the gas. Free molecules and solids were relaxed in rev-vdW-DF2 too, in cells and meshes of their own, and each method has one cutoff for them and the slab. Atoms count as bonded within 1.22 times the sum of their covalent radii plus 0.1 Å, and hollows of different stacking aren't told apart.", "search": "The learned potential PET-MAD began 32 scans, and refined the lowest, which it also tried at 24 other places. Another learned potential climbed from 32 copies of the lowest tops. A second search began from a low pose of WH2Cp2* that DFT had relaxed. DFT tried 2 of the lowest paths, and a lower one may exist. Moves between sites and conformers are taken to be faster than the step. One calculator jumped between all these structures, which is the likely cause of any warning on its trajectory's energy.", "known_errors": ["Against 15 barriers of small molecules on Ru, Rh, Ir and NiAl, derived from measurements (three are those of functionals that match molecular beams, one of them RPBE), the mean absolute error was 0.41 eV (46% of the mean size) in rev-vdW-DF2, 0.50 (55%) in r²SCAN+rVV10, 0.35 (39%) in optB88-vdW and 0.16 (18%) in RPBE. On average rev-vdW-DF2 put the 7 from the gas 0.56 eV (77%) too low, the 5 splittings on the surface 0.29 eV (31%) too low and the 3 recombinations 0.28 eV (22%) too high. In rev-vdW-DF2, 29 differences between them of over 0.2 eV (0.87 on average) were 58% off, and 86% had the right sign. So rev-vdW-DF2 missed our pass mark (0.2 eV and 25%, with differences under 50% off and 85% right in sign). RPBE met it. Trends between faces are barely tested. No measured case had a halogen, a precursor or a large ligand, or was on Mo or a silicide.", "In all 26 whole reactions that were checked against tabulated enthalpies (of metal halides, carbonyls and RuO₄), all four methods put the way from the gaseous precursor to the film too far uphill, by a mean 1.6 to 1.9 eV a molecule (47% to 57% of the mean size). Their spread doesn't show this error, and how it's shared among the steps is unknown.", "A random 162 steps were searched again on PET-MAD alone, about three times as hard and from another seed. In rev-vdW-DF2 its top was over 0.1 eV lower (about 14% of a typical barrier) in 24, and that much higher in 11. Only 10 of the lower ones were converged saddles that lead to the products, and those were at most 0.5 eV lower.", "As a test of the program alone, VASP made r²SCAN+rVV10 single points on the same structures for 1099 steps of smaller fragments without spin. Its barriers differed from our DFT code's by a mean 0.004 eV (0.6% of their mean size), and by at most 0.03."], "outcome": "The top is a saddle that was converged on DFT's forces, with a negative curvature along its mode. DFT relaxations from its two sides gave the structures before and after it. Those could stop at 0.05 eV/Å, so either may be a shelf and no true minimum.", "top_above_the_reactants_eV": {"rev-vdW-DF2": 0.46, "r²SCAN+rVV10": 0.41, "optB88-vdW": 0.52, "RPBE": 0.4, "range": "0.12 eV, 27% of their mean size (0.11 eV without RPBE)"}, "top_above_the_free_molecule_eV": {"rev-vdW-DF2": -4.55, "r²SCAN+rVV10": -5.12, "optB88-vdW": -4.29, "RPBE": -2.42, "range": "2.70 eV, 66% of their mean size (0.83 eV without RPBE)", "signs": "agree"}, "reaction_energy_eV": {"rev-vdW-DF2": -0.29, "r²SCAN+rVV10": -0.49, "optB88-vdW": -0.3, "RPBE": -0.63, "range": "0.34 eV, 80% of their mean size (0.20 eV without RPBE)", "signs": "agree"}, "rates": {"about": "By transition-state theory, at kT/h over the highest in free energy of the top and the two sides, with no tunnelling, diffusion or count of equivalent paths. Where two fragments meet, a constant is per site, and is to be multiplied by both coverages. The adsorbate's atoms vibrate harmonically on a rigid slab, with imaginary modes and those under 50 cm⁻¹ raised to that, which understates the entropy of what is loosely bound.", "°C": [200, 300, 400], "forward": {"rev-vdW-DF2_zero_point_change_to_the_top_eV": -0.04, "rev-vdW-DF2_prefactor_over_the_top_at_300_°C_per_s": "3.5e+12", "log10_rate_constant_per_s": {"rev-vdW-DF2": [8.0, 8.8, 9.4], "r²SCAN+rVV10": [8.6, 9.4, 9.9], "optB88-vdW": [7.5, 8.4, 9.0], "RPBE": [8.7, 9.4, 9.9], "range": [1.2, 1.0, 0.9], "range_without_RPBE": [1.1, 1.0, 0.9]}}, "backward": {"rev-vdW-DF2_zero_point_change_to_the_top_eV": -0.06, "rev-vdW-DF2_prefactor_over_the_top_at_300_°C_per_s": "4.9e+11", "log10_rate_constant_per_s": {"rev-vdW-DF2": [4.3, 5.6, 6.5], "r²SCAN+rVV10": [2.9, 4.4, 5.5], "optB88-vdW": [3.7, 5.1, 6.0], "RPBE": [1.4, 3.2, 4.4], "range": [2.9, 2.4, 2.1], "range_without_RPBE": [1.4, 1.2, 1.0]}}, "from_the_gas": {"about": "Of an ideal gas that is trapped at every collision, and then either leaves or takes this step, on 15 sites a nm².", "collisions_per_site_and_s_at_10_Pa": [4500.0, 4100.0, 3800.0], "log10_chance_per_collision": {"rev-vdW-DF2": [0.0, 0.0, 0.0], "r²SCAN+rVV10": [0.0, 0.0, 0.0], "optB88-vdW": [0.0, 0.0, 0.0], "RPBE": [0.0, 0.0, 0.0], "range": [0.0, 0.0, 0.0], "range_without_RPBE": [0.0, 0.0, 0.0]}}}, "in_rev-vdW-DF2": {"apart": {"WH2Cp2*": "W to 4 W; C to 3 W; C to 1 W (×3); C to 2 W; H to 1 W (×2)", "WH2(Cp)*": "W to 4 W; H to 1 W (×2)", "(Cp)*": "C to 1 W; C to 2 W (×4)"}, "along_the_path": {"before": {"eV_against_the_top_on_the_structures_mesh": -0.03, "parting_W1–C16_Å": 2.45, "bonded": "W to 4 W; C to 1 W (×2); C to 2 W (×2); C to 3 W; H to 1 W; H to 2 W"}, "top": {"eV_against_the_top_on_the_structures_mesh": 0.0, "parting_W1–C16_Å": 2.75, "bonded": "W to 4 W; C to 1 W (×2); C to 2 W (×2); C to 3 W; H to 1 W; H to 2 W"}, "after": {"eV_against_the_top_on_the_structures_mesh": -0.07, "parting_W1–C16_Å": 3.23, "bonded": "W to 4 W; C to 1 W (×2); C to 2 W (×2); C to 3 W; H to 1 W; H to 2 W"}}, "at_the_top": {"bonds_to_the_slab_Å": {"W1–W(s)": [2.64, 2.65, 2.93, 3.07], "C12–W(s)": [2.13], "C14–W(s)": [2.36, 2.61], "C16–W(s)": [2.17], "C18–W(s)": [2.25, 2.44], "C20–W(s)": [2.48, 2.53, 2.56], "H22–W(s)": [1.92], "H23–W(s)": [2.01, 2.06]}, "own_bonds_Å": {"W1–C2": 2.4, "W1–C4": 2.34, "C2–C4": 1.43, "W1–C6": 2.33, "C4–C6": 1.43, "W1–C8": 2.36, "C6–C8": 1.43, "W1–C10": 2.4, "C2–C10": 1.42, "C8–C10": 1.43, "C12–C14": 1.47, "C14–C16": 1.51, "C16–C18": 1.52, "C12–C20": 1.49, "C18–C20": 1.54, "W1–H22": 1.85, "W1–H23": 1.84}, "bader_charge_e": -1.64, "bader_charges_e": {"W1": 0.84, "C2": -0.12, "C4": -0.14, "C6": -0.14, "C8": -0.15, "C10": -0.14, "C12": -0.23, "C14": -0.3, "C16": -0.32, "C18": -0.36, "C20": -0.36}, "work_function_eV": {"clean": 5.04, "with_it": 4.11}, "d_band_centre_of_the_bonded_atoms_when_clean_eV": 0.01, "largest_move_of_a_slab_atom_Å": 0.18, "wavenumbers_cm-1": "48i 55 67 88 105 114 132 157 225 268 284 312 316 322 433 507 520 567 573 580 665 673 686 719 757 779 782 791 808 816 818 832 868 878 880 900 924 940 985 989 995 1013 1024 1045 1049 1103 1104 1130 1147 1169 1216 1223 1241 1281 1342 1349 1391 1404 1410 2907 2925 2986 3046 3074 3119 3127 3135 3143 3151", "structure_Å": "W1 0.00 0.00 2.13; C2 -0.33 -2.01 3.40; H3 -0.74 -2.92 2.99; C4 1.05 -1.64 3.42; H5 1.88 -2.23 3.03; C6 1.17 -0.38 4.10; H7 2.10 0.16 4.28; C8 -0.14 0.03 4.49; H9 -0.38 0.94 5.03; C10 -1.06 -0.97 4.05; H11 -2.14 -0.96 4.19; C12 -4.77 1.56 2.17; H13 -5.60 1.39 2.85; C14 -3.64 0.63 2.00; H15 -3.72 -0.40 2.38; C16 -2.36 1.39 2.30; H17 -1.94 1.26 3.30; C18 -2.69 2.84 1.97; H19 -2.14 3.55 2.60; C20 -4.23 2.92 1.89; H21 -4.74 3.75 2.42; H22 0.33 1.81 1.92; H23 1.70 0.22 1.48; W(s) -1.93 1.37 0.17; W(s) -1.04 -1.25 0.05; W(s) 0.84 1.48 0.10; W(s) 1.70 -1.21 0.07; W(s) -4.76 1.35 0.05; W(s) -2.86 3.96 0.03; W(s) -5.61 3.99 0.02"}}, "notes": ["Whatever has over nine atoms other than H is in a wider cell than the rest. Each energy is taken against its own cell's clean slab."], "doubts": ["Some of these results are doubtful; see the notes after them."], "notes_on_the_results": {"doubts": ["WH2Cp2* has a ring that lies on the slab, and holds its W by only one carbon, so it's well on the way to splitting.", "On PET-MAD the molecule broke as it landed in 16 of 112 tries, so it probably also has a faster way to split than this one."]}, "run_times": ["a search for a fragment's poses with the learned potential PET-MAD (123 atoms): 2,678 s on 16 vCPUs (Intel Xeon).", "a search for a step's saddles with the learned potential PET-MAD, 2 runs (123 atoms): 2,666 to 3,072 s each on 16 vCPUs (Intel Xeon).", "rev-vdW-DF2 search for a saddle and its ends in our DFT code, with the learned potential PET-MAD choosing the steps, 2 runs (123 atoms): 2,805 to 3,427 s each on 16 vCPUs (AMD EPYC, Intel Xeon).", "rev-vdW-DF2 relaxation of a slab in our DFT code (100 atoms): 89 s on 16 vCPUs (AMD EPYC).", "rev-vdW-DF2 single point on a slab in our DFT code, with a search for lower electronic states, 3 runs (100 to 123 atoms): 66 to 1,211 s each on 16 vCPUs (AMD EPYC, Intel Xeon).", "r²SCAN+rVV10 single point on a slab in our DFT code, with a search for lower electronic states, 2 runs (100 to 123 atoms): 385 to 669 s each on 16 vCPUs (AMD EPYC, Intel Xeon).", "optB88-vdW single point on a slab in our DFT code, with a search for lower electronic states, 2 runs (100 to 123 atoms): 122 to 130 s each on 16 vCPUs (AMD EPYC).", "RPBE single point on a slab in our DFT code, with a search for lower electronic states, 2 runs (100 to 123 atoms): 126 to 159 s each on 16 vCPUs (AMD EPYC, Intel Xeon).", "searches for saddles and their ends with a learned potential, and not DFT (123 atoms): 20 s on one shared H100.", "rev-vdW-DF2 force constants of an adsorbate by finite differences in our DFT code, 4 runs (123 atoms): 1,105 to 5,071 s each on 16 vCPUs (AMD EPYC, Intel Xeon)."]}